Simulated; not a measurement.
{"formula": "TiRuIrGa", "space_group": "F-43m", "property": "band gap under pressure", "method": {"name": "r²SCAN, from cells of slightly less and more volume with the shape and atoms relaxed, at 0 K", "program": "dft", "known_error": "In our tests of r²SCAN on nine mostly stiff crystals without moments, the gap's dE/d ln V was on average 1.0 eV from the measured one and its dE/dP 7 meV per GPa, though a soft crystal's error per GPa can be many times that."}, "notes": ["The remaining notes are on the crystal's structure and ground state.", "The ground state's two gaps alone don't show whether spin–orbit coupling has inverted the bands.", "In an intermetallic compound, boride, carbide or silicide of a transition metal, the gap in r²SCAN can be too wide as well as too narrow."], "caution": "Some of these results are doubtful; see the notes after them.", "values": {"gap_slope_with_pressure_meV_per_GPa": 1.7, "gap_slope_with_log_volume_eV": -0.43, "least_direct_gap_slope_with_log_volume_eV": -0.69, "hydrostatic_bulk_modulus_GPa": 248}, "structure": {"cell": {"a": 6.073}, "sites": [["Ti", "4a", 0, 0, 0], ["Ru", "4c", 0.25, 0.25, 0.25], ["Ir", "4d", 0.75, 0.75, 0.75], ["Ga", "4b", 0.5, 0.5, 0.5]], "relaxed_in": "r²SCAN", "starting_structure": "a calculated one from the Open Quantum Materials Database"}, "ground_state": {"method": "r²SCAN", "program": "dft", "energy_above_hull_meV_per_atom": 0, "band_gap_eV": 0.06, "band_gap_with_spin_orbit_eV": 0.06, "magnetic_order": "none"}, "notes_on_the_results": {"notes": ["With 1% less and more volume (steps of 0.01 in ln V), and the shape and atoms relaxed, the pressure changes by +2.53 and −2.42 GPa, which is a bulk modulus of 248 GPa.", "The r²SCAN gap changes by +4 meV when squeezed and by −4 meV when stretched, so dE/d ln V is −0.43 eV and dE/dP is 1.7 meV per GPa.", "The least direct gap changes by +7 meV when squeezed and by −7 meV when stretched, so its dE/d ln V is −0.69 eV and its dE/dP is 2.8 meV per GPa.", "A slope of under 1 eV in the volume is within the method's error, so even its sign is unsure.", "Spin–orbit coupling may invert the bands, and these values, which leave it out, could then be far off."]}, "run_times": {"this_property": ["r²SCAN relaxation in a fixed cell, 3 runs (4 atoms, 16×16×16 k-mesh, 1 step): 14 to 21 s each on 4 vCPUs (AMD EPYC), summing to 55 s.", "r²SCAN single point with band energies, 3 runs (4 atoms, 9×9×9 k-mesh, bands at 134 k-points): 9 s each on 4 vCPUs (AMD EPYC), summing to 27 s.", "Together these used 5.5 vCPU-minutes."]}}